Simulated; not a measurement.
{"formula": "MgMn5O9F", "space_group": "P1", "property": "effective masses", "method": {"name": "r²SCAN+U without spin–orbit coupling or phonons, as the bare bands' conductivity masses, averaged over each edge's carriers at 300 K", "program": "The DFT code and BoltzTraP2 26.3.1"}, "notes": ["A carrier's mass is the harmonic mean over directions.", "The distance to the next band is the least at one k-point, among the states within 0.1 eV of the edge.", "A density-of-states mass is that of one band with both spins which would hold as many carriers.", "The moments are held in their order, which a real crystal may have lost at 300 K. Another order, even of nearly the same energy, can halve or double a heavy mass.", "Values are capped at 50 mₑ. A heavier mass is only rough, and the interpolation's noise can make it far too light.", "The calculated cell is nearly 5 copies of a smaller one. That folds the bands, so the next band can be the same one, brought from another wavevector.", "These masses can depend strongly on the U, and with the same U two codes differed by a quarter in one of our tests. Real carriers in such a crystal may hop as small polarons, which are left out.", "The remaining notes are on the crystal's structure and ground state.", "In our tests on oxides, the gap in r²SCAN with a U missed measured ones by 0.5 eV on average, and was about as often too wide as too narrow.", "r²SCAN+U can choose the wrong magnetic order, or give one to a crystal that really has none."], "caution": "Some of these results are doubtful; see the notes after them.", "structure": {"cell": {"a": 5.01, "b": 5.201, "c": 7.954, "alpha": 70.98, "beta": 72.58, "gamma": 78.13}, "sites": [["Mg", "1a", 0, 0, 0], ["Mn", "1a", 0.1023, 0.4732, 0.2875], ["Mn", "1a", 0.2964, 0.4986, 0.8895], ["Mn", "1a", 0.4772, 0.4773, 0.4896], ["Mn", "1a", 0.6982, 0.5196, 0.0855], ["Mn", "1a", 0.8804, 0.5049, 0.6965], ["O", "1a", 0.049, 0.292, 0.1165], ["O", "1a", 0.1191, 0.6512, 0.4601], ["O", "1a", 0.203, 0.2822, 0.772], ["O", "1a", 0.3573, 0.7149, 0.0274], ["O", "1a", 0.4708, 0.3119, 0.3075], ["O", "1a", 0.5185, 0.665, 0.6554], ["O", "1a", 0.6574, 0.3063, 0.9358], ["O", "1a", 0.7755, 0.7098, 0.2245], ["O", "1a", 0.9513, 0.7248, 0.8732], ["F", "1a", 0.8142, 0.2429, 0.5335]], "relaxed_in": "r²SCAN+U (U = 1.7 eV on Mn)", "starting_structure": "a calculated one from the Materials Project"}, "values": {"electron_mass_mₑ": 2.3, "electron_masses_by_direction_mₑ": {"at 18° from a": 1.6, "at 14° from [10−1]": 2.4, "at 15° from the normal to the ac plane": 3.6}, "electron_density_of_states_mass_mₑ": 2.2, "effective_density_of_conduction_states_at_300_K_per_cm3": 7.9e+19, "distance_to_the_next_conduction_band_of_its_spin_eV": 0.15, "distance_to_the_conduction_bottom_of_the_other_spin_eV": 0.48, "hole_mass_mₑ": 16, "hole_masses_by_direction_mₑ": {"at 17° from the normal to the ab plane": 8.1, "at 8° from a": 20, "normal to the ac plane": "over 50"}, "hole_density_of_states_mass_mₑ": 16, "effective_density_of_valence_states_at_300_K_per_cm3": 1.7e+21, "distance_to_the_next_valence_band_of_its_spin_eV": 0.11, "distance_to_the_valence_top_of_the_other_spin_eV": 0.01}, "ground_state": {"method": "r²SCAN+U", "program": "dft", "energy_above_hull_meV_per_atom": 92, "magnetic_order": "ferrimagnetic", "kind_of_order_is_decided_in_this_method": false}, "notes_on_the_results": {"notes": ["Holes: 8.13 mₑ at 17° from the normal to the ab plane, 20.1 at 8° from a and 81 normal to the ac plane, with a harmonic mean of 16.2. Their density-of-states mass, that of one band with both spins which would hold as many carriers as all their valleys do, is 16.4 mₑ. At the edge's own wavevector, the next band of its spin lies 0.34 eV lower. Among the states within 0.1 eV of the edge, that vertical distance falls to about 0.11 eV. The other spin's edge lies about 0.01 eV lower.", "The gap of these bands, 1.63 eV, is well under HSE06's, 2.96, but HSE06 can overstate the gaps of such compounds, so either may be the nearer.", "The remaining notes are on the crystal's structure and ground state.", "Learned potentials relaxed some other structures of this formula and put them higher, and DFT didn't calculate them, so one may still be lower.", "The magnetic order is undecided, since the lowest states are too close to rank with confidence.", "The gap depends on the order: in r²SCAN+U and on the same k-points, another state, with opposed spins and no net moment, has a gap that is 0.09 eV wider."], "on_the_method": {"known_error": "We have no test on magnets or on bands as narrow as its holes', whose masses depend strongly on the functional and the U, and whose real carriers often hop as small polarons."}}, "run_times": {"this_property": ["r²SCAN+U single point with band energies, 6 runs (16 atoms, 270 k-points, spin-polarised): from 35 s (bands at 2 k-points) to 76 s (bands at 320 k-points) on 16 vCPUs (AMD EPYC), summing to 6.1 min.", "BoltzTraP2, band interpolation and Boltzmann transport (16 atoms, 7 bands, 555 irreducible k-points): 15 s on 4 vCPUs (AMD EPYC).", "Together these used 99 vCPU-minutes."]}}